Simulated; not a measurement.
{"formula": "TiPt2Zn", "space_group": "Pmmn", "property": "relaxed structure and formation energy", "method": {"name": "r²SCAN", "program": "our DFT code", "known_error": "On alloys and other crystals with few anions or none in our tests, it missed measured formation enthalpies by 0.05 eV per atom and volumes by 1.5% on average. Its competing phases and elements may have used any of our builds. Put on one zero, their energies agreed within 0.13 meV per atom in nine of ten, but about one magnetic run in fifty ended in another state."}, "notes": ["A learned potential took the relaxation's first steps, and DFT finished it. No distortion of lower symmetry was looked for, except any that an order of spins or orbitals brings, so the crystal may be unstable against one.", "The values with spin–orbit coupling rest on a further run, with no atom moved. All the others leave it out. In our tests on six compounds, our DFT code and VASP differed by 0.01 eV per atom on average in the coupling's effect on the formation energy.", "The hull is built from a list of measured and predicted phases of these elements, in the same method. Most of those were relaxed by a learned potential and then loosely by DFT, which in a few left the potential's cell as it was.", "In our tests the cohesive energies of 22 transition metals missed by 0.4 eV per atom on average, and a compound carries its elements' errors in proportion.", "The states at the Fermi level are averaged over about 0.1 eV.", "The formation energy is relative to ω-Ti (lower in r²SCAN than its usual form), fcc Pt and hcp Zn."], "values": {"formation_energy_eV_per_atom": -0.901, "energy_above_hull_meV_per_atom": 0, "cohesive_energy_eV_per_atom": 5.28, "band_gap_eV": 0.0, "states_at_fermi_level_per_eV_per_atom": 0.35, "unenhanced_sommerfeld_coefficient_mJ_per_K2_per_mol_of_atoms": 0.82, "density_g_per_cm3": 14.2, "volume_Å3_per_atom": 14.72, "magnetic_order": "none", "formation_energy_with_spin_orbit_eV_per_atom": -0.882, "band_gap_with_spin_orbit_eV": 0.0, "states_at_fermi_level_with_spin_orbit_per_eV_per_atom": 0.35, "dimensions_of_bonding": 3, "is_polar": false, "nearest_neighbours_Å": {"Ti–Pt": 2.65, "Pt–Zn": 2.71}, "neighbours": {"Ti": "8 Pt (2 at 2.65, 4 at 2.74 and 2 at 2.79 Å) and 4 Zn (2 at 2.78 and 2 at 2.83 Å) [anticuboctahedron]", "Pt": "4 Ti (1 at 2.65, 2 at 2.74 and 1 at 2.79 Å), 4 Zn (1 at 2.71 and 3 at 2.72 Å) and 4 Pt (1 at 2.77, 1 at 2.78 and 2 at 2.88 Å) [anticuboctahedron]", "Zn": "8 Pt (2 at 2.71 and 6 at 2.72 Å) and 4 Ti (2 at 2.78 and 2 at 2.83 Å) [anticuboctahedron]"}, "shortest_distances_of_other_pairs_Å": {"Ti–Ti": 3.93}, "lowest_mixture_of_other_formulas": [{"formula": "TiPt4Zn3", "space_group": "Pmma", "share_of_atoms": 0.462, "formation_energy_eV_per_atom": -0.757, "structure_is_from": "Alexandria"}, {"formula": "Ti3Pt5", "space_group": "Ibam", "share_of_atoms": 0.308, "formation_energy_eV_per_atom": -1.021, "structure_is_from": "the Materials Project"}, {"formula": "TiPtZn", "space_group": "Cmcm", "share_of_atoms": 0.231, "formation_energy_eV_per_atom": -0.786, "structure_is_by_analogy": true}], "energy_above_that_mixture_meV_per_atom": -56}, "structure": {"origin_choice": 2, "cell": {"a": 4.541, "b": 5.55, "c": 4.673}, "sites": [["Ti", "2a", 0.25, 0.25, 0.1719], ["Pt", "4e", 0.25, 0.5001, 0.6901], ["Zn", "2b", 0.25, 0.75, 0.1909]], "relaxed_in": "r²SCAN", "before_relaxation": {"source": "a calculated one from the Alexandria database", "space_group": "Pmmn", "origin_choice": 2, "cell": {"a": 4.581, "b": 5.578, "c": 4.715}, "sites": [["Ti", "2a", 0.25, 0.25, 0.1698], ["Pt", "4e", 0.25, 0.5003, 0.6886], ["Zn", "2b", 0.25, 0.75, 0.1884]]}}, "notes_on_the_results": {"notes": ["Another structure of this formula, one from our own calculations in space group I4/mmm, lies 5 meV per atom below the crystal, which counts as a tie, and has nearly the same volume.", "The relaxed crystal is itself among the listed phases, one from Alexandria.", "No lower state came from starting with parallel or opposed spins."]}, "run_times": {"relaxation_and_ground_state": ["The learned potential PET-MAD, first guess at the structure, which DFT may not use (8 atoms): 13 s on 4 vCPUs (AMD EPYC).", "Our DFT code, r²SCAN single point, 7 runs (8 atoms): from 10 s (256 k-points, light settings) to 23 s (256 k-points, spin-polarised, light settings) on 4 vCPUs (AMD EPYC), summing to 1.8 min.", "Our DFT code, r²SCAN single point, 4 runs (16 atoms, 128 k-points, spin-polarised, light settings): 10 to 16 s each on 16 vCPUs (AMD EPYC), summing to 52 s.", "Our DFT code, r²SCAN relaxation (8 atoms, 336 k-points, 6 steps): 10 s on 16 vCPUs (AMD EPYC).", "Our DFT code, r²SCAN single point with band energies (8 atoms, 360 k-points, bands at 320 k-points): 10 s on 16 vCPUs (AMD EPYC).", "Our DFT code, r²SCAN single point with density of states (8 atoms, 192 k-points, 1,536-point k-mesh for the density of states): 8 s on 16 vCPUs (AMD EPYC).", "Our DFT code, r²SCAN+SOC single point with density of states (8 atoms, 192 k-points, 1,536-point k-mesh for the density of states): 24 s on 16 vCPUs (AMD EPYC).", "Together these used 36 vCPU-minutes."]}}